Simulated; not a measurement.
{"formula": "Fe2SbBr8", "space_group": "C2/m", "property": "magnetic ground state among collinear orders", "method": {"name": "r²SCAN+U+rVV10 (U = 2.5 eV on Fe)", "program": "dft", "known_error": "On oxides and halides with a U in our tests, it told rightly whether a magnet has a net moment or is an antiferromagnet in 158 of 184, missed measured ordered moments by 0.3 μB on average, and gave an order to 10 of 11 that really have none. Its competing phases and elements may have used any of our builds. Put on one zero, their energies agreed within 0.13 meV per atom in nine of ten, but about one magnetic run in fifty ended in another state."}, "notes": ["The moments are spins alone, and a site's is that within a sphere whose radius is about 0.4 of its atom's shortest bond.", "A label such as Br2 counts that element's sites, in the structure's order.", "The values with spin–orbit coupling rest on a further run, with no atom moved and the spins started along c. All the others leave it out.", "In our tests on five chlorides and bromides, the gap in r²SCAN with a U was up to 1.5 eV too narrow."], "caution": "Some of these results are doubtful; see the notes after them.", "structure": {"cell": {"a": 13.729, "b": 7.741, "c": 6.503, "beta": 91.9}, "sites": [["Fe", "4i", 0.1813, 0, 0.5966], ["Sb", "2a", 0, 0, 0], ["Br", "4i", 0.1774, 0, 0.221], ["Br", "4i", 0.3435, 0, 0.7124], ["Br", "8j", 0.083, 0.2355, 0.7426]], "relaxed_in": "r²SCAN+U+rVV10 (U = 2.5 eV on Fe)", "starting_structure": "a calculated one from the Alexandria database"}, "values": {"magnetic_order": "antiferromagnetic", "kind_of_order_is_decided_in_this_method": true, "net_moment_μB_per_formula_unit": 0.0, "site_moments_μB": {"Fe": [3.59, -3.59], "Sb": [0.05, -0.05], "Br2": [0.08, -0.08], "Br3": [0.11, -0.11]}, "with_spin_orbit": {"sizes_of_spin_moments_μB": {"Fe": 3.59}}, "without_it_on_the_same_k_points": {"sizes_of_spin_moments_μB": {"Fe": 3.59}}, "list_of_orders": [{"order": "spins opposed in half of the Fe–Fe pairs at 4.52 Å, all at 5.11 Å and all at 6.50 Å", "energy_meV_per_magnetic_atom": -21}, {"order": "the ground state's order (spins opposed in all of the Fe–Fe pairs at 4.52 Å, all at 5.11 Å and all at 6.50 Å)", "energy_meV_per_magnetic_atom": -19.9}, {"order": "spins opposed in none of the Fe–Fe pairs at 4.52 Å, all at 5.11 Å and all at 6.50 Å", "energy_meV_per_magnetic_atom": -18.4}, {"order": "spins opposed in all of the Fe–Fe pairs at 4.52 Å, none at 5.11 Å and none at 6.50 Å", "energy_meV_per_magnetic_atom": -8.1}, {"order": "parallel spins", "energy_meV_per_magnetic_atom": 0}]}, "ground_state": {"method": "r²SCAN+U+rVV10", "program": "dft", "energy_above_hull_meV_per_atom": 94}, "notes_on_the_results": {"notes": ["By their coarse meshes of k-points, the list's energies can be several meV off.", "The crystal's relaxation moved far from the starting structure.", "Spins are opposed in all of the Fe–Fe pairs at 4.50 Å and in all at 5.09 Å. The spins form (001) layers 1.3 to 5.2 Å apart, two up and two down.", "This is the lowest state found from 18 collinear starts. The list's distances and energies, per Fe, are from rougher runs with fewer k-points, on the structure relaxed from parallel spins. With the two compared states relaxed and with the full k-points, this state lies 22 meV per Fe below parallel spins. The order that is lowest in the list ends 0.6 meV per Fe above this one. The list leaves out further states, from −4.9 up.", "The electrons with a U may settle in several states, and this is the lowest that a search found in this cell."]}}